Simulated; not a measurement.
{"formula": "ZnGa2Se4", "space_group": "I-4", "property": "relaxed structure and ground state", "method": {"name": "B3LYP", "program": "dft", "in_general": "The crystal is relaxed with density functional theory in a plane-wave PAW code, using B3LYP, a hybrid functional that was fitted to molecules, with a fifth of exact exchange, with spin. DFT starts from a learned potential's guess (PET-MAD or PET-OMat) where that lies near the starting structure, and from the starting structure too where the guess goes far. A few collinear magnetic orders are tried wherever a moment survives, and the relaxation keeps the starting symmetry unless such an order lowers it. All this is at 0 K, for perfectly ordered crystals, without zero-point energy, spin–orbit coupling, a Hubbard U or long-range dispersion forces. Here r²SCAN relaxes each crystal first and searches its magnetic orders. B3LYP then relaxes it again on a coarser k-mesh, and its energy is corrected to the usual mesh by the change that r²SCAN shows between the two. In HSE06, where we tested it, that leaves an error of about 2 meV per atom in an insulator, and up to 20 in a metal. Where both functionals give a crystal no moments and a gap of over 0.15 eV, and r²SCAN shows that the coarser mesh displaces its structure, that is corrected in the same way."}, "structure": {"cell": {"a": 5.703, "c": 11.139}, "sites": [["Zn", "2a", 0, 0, 0], ["Ga", "2b", 0, 0, 0.5], ["Ga", "2c", 0, 0.5, 0.25], ["Se", "8g", 0.2398, 0.2513, 0.6307]], "relaxed_in": "B3LYP", "starting_structure": "a calculated one from the Materials Project", "before_relaxation": {"space_group": "I-4", "cell": {"a": 5.561, "c": 10.953}, "sites": [["Zn", "2a", 0, 0, 0], ["Ga", "2b", 0, 0, 0.5], ["Ga", "2c", 0, 0.5, 0.25], ["Se", "8g", 0.2357, 0.2572, 0.6322]]}}, "values": {"volume_Å3_per_atom": 25.88, "density_g_per_cm3": 4.77, "formation_energy_eV_per_atom": -0.791, "band_gap_eV": 2.51, "least_direct_gap_eV": 2.51, "magnetic_order": "none"}, "notes_on_the_results": {"notes": ["Relaxed ZnGa₂Se₄: space group I-4, 7 atoms in the primitive cell, 25.88 Å³ per atom, 4.77 g/cm³", "Neighbours: Zn has 4 Se at 2.52 Å [ZnSe₄ tetrahedron]. Ga1 has 4 Se at 2.46 Å [GaSe₄ tetrahedron]. Ga2 has 4 Se at 2.45 Å [GaSe₄ tetrahedron, angles 107 to 114°]. Se has 2 Ga at 2.45 and 2.46 Å and 1 Zn at 2.52 Å. The shortest Zn–Ga distance is 3.99 Å and Ga–Ga 3.99 Å.", "Formation energy: −0.791 eV per atom, from hcp Zn (space group P6_3/mmc), α-Ga (space group Cmce) and trigonal Se (space group P3_121).", "Magnetism: no moments.", "r²SCAN had relaxed the crystal to 24.21 Å³ per atom.", "Band gap (B3LYP): 2.51 eV, direct, at Γ. On this structure r²SCAN's gap is 1.81 eV, and direct."]}, "run_times": {"this_calculation": ["r²SCAN single point, 4 runs (7 atoms): from 6 s (32 k-points) to 12 s (245 k-points) on 4 vCPUs, summing to 37 s.", "r²SCAN relaxation (7 atoms, 4×4×4 k-mesh, 4 steps): 11 s on 4 vCPUs (AMD EPYC).", "B3LYP relaxation (7 atoms, 32 k-points, 5 steps): 22 s on 16 vCPUs (AMD EPYC).", "r²SCAN single point with band energies, 3 runs (7 atoms, 4×4×4 k-mesh): from 4 s (bands at 15 k-points) to 8 s (bands at 62 k-points) on 4 vCPUs (AMD EPYC), summing to 17 s.", "B3LYP single point with band energies (7 atoms, 4×4×4 k-mesh, bands at 1 k-point): 39 s on 16 vCPUs (AMD EPYC).", "Together these used 21 vCPU-minutes."]}}